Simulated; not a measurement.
{"formula": "Sn4O(PO4)2", "space_group": "P2_1/c", "property": "Mössbauer parameters", "of": {"nucleus": "119Sn"}, "method": {"name": "r²SCAN", "program": "dft", "known_error": "In our tests its isomer shifts missed 27 measured ones by 0.12 mm/s on average, and its splittings were typically a quarter off, and too large for tin(II)."}, "notes": ["The parameters are for atoms at rest. Velocities are for the γ ray of 23.87 keV. The splitting has the sign of eQVzz, for the excited level's tabulated quadrupole moment Q of −132 mb (Stone, IAEA, INDC(NDS)-0833, 2021). A site's number counts its element's sites in the structure's order.", "The isomer shift is against CaSnO₃ or SnO₂, from the density at the nucleus by a straight line that is fitted to the measured shifts of 27 sites. How well it ranks similar crystals hasn't been tested.", "Spin–orbit coupling is left out, which can move the gradients at and beside Sn. In our tests it moved some heavy elements' by next to nothing, and Bi's in Bi₂Se₃ by over half.", "The remaining notes are on the crystal's structure and ground state.", "The gap in r²SCAN is typically 20 to 30% too narrow, by our tests."], "structure": {"cell": {"a": 7.432, "b": 9.544, "c": 14.729, "beta": 110.93}, "sites": [["Sn", "4e", 0.1021, 0.178, 0.3992], ["Sn", "4e", 0.166, 0.1228, 0.6712], ["Sn", "4e", 0.3455, 0.0222, 0.1187], ["Sn", "4e", 0.3566, 0.6647, 0.9048], ["P", "4e", 0.0718, 0.5735, 0.3375], ["P", "4e", 0.4044, 0.6611, 0.146], ["O", "4e", 0.02, 0.188, 0.2429], ["O", "4e", 0.0832, 0.5159, 0.6447], ["O", "4e", 0.1151, 0.5402, 0.8846], ["O", "4e", 0.1876, 0.6578, 0.4289], ["O", "4e", 0.1934, 0.6101, 0.1239], ["O", "4e", 0.206, 0.0225, 0.8063], ["O", "4e", 0.4214, 0.6831, 0.6697], ["O", "4e", 0.4639, 0.0749, 0.269], ["O", "4e", 0.4638, 0.6265, 0.0582]], "relaxed_in": "r²SCAN", "starting_structure": "a calculated one from the Materials Project"}, "values": {"sites": {"Sn1": {"isomer_shift_mm_per_s": 3.24, "quadrupole_splitting_mm_per_s": 2.48, "Vzz_1e21_V_per_m2": -29.6, "asymmetry": 0.26, "Vzz_axis": "at 36° to its shortest bond (to O)"}, "Sn2": {"isomer_shift_mm_per_s": 3.21, "quadrupole_splitting_mm_per_s": 2.55, "Vzz_1e21_V_per_m2": -30.0, "asymmetry": 0.38, "Vzz_axis": "at 37° to its shortest bond (to O)"}, "Sn3": {"isomer_shift_mm_per_s": 3.15, "quadrupole_splitting_mm_per_s": 1.94, "Vzz_1e21_V_per_m2": -23.4, "asymmetry": 0.12, "Vzz_axis": "at 47° to its shortest bond (to O)"}, "Sn4": {"isomer_shift_mm_per_s": 3.17, "quadrupole_splitting_mm_per_s": 2.29, "Vzz_1e21_V_per_m2": -27.2, "asymmetry": 0.31, "Vzz_axis": "at 36° to its shortest bond (to O)"}}, "mean_isomer_shift_mm_per_s": 3.19}, "ground_state": {"method": "r²SCAN", "program": "dft", "energy_above_hull_meV_per_atom": 2, "magnetic_order": "none"}, "notes_on_the_results": {"notes": ["By Löwdin's projections, Sn1's valence shell holds 1.72 s and 1.32 p electrons, of which the p orbital along the axis of Vzz holds 0.64 electrons, and the two across it 0.34 each on average; Sn2's valence shell holds 1.69 s and 1.37 p electrons, of which the p orbital along the axis of Vzz holds 0.66 electrons, and the two across it 0.36 each on average; Sn4's valence shell holds 1.71 s and 1.35 p electrons, of which the p orbital along the axis of Vzz holds 0.65 electrons, and the two across it 0.35 each on average. These counts move charge from anions to cations, so they compare only between sites with like neighbours, and to about 0.03 electron. In our tests such counts followed large changes of a gradient, but not always those of about 10%. In a few test crystals an s electron was worth about +3.6 mm/s of shift, and a p electron −0.4."]}, "run_times": {"this_property": ["r²SCAN single point with electric field gradients (60 atoms, 40 k-points): 32 s on 16 vCPUs (AMD EPYC).", "r²SCAN single point (60 atoms, 40 k-points): 60 s on 16 vCPUs (AMD EPYC).", "Together these used 25 vCPU-minutes."]}}